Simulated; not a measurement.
{"formula": "Tc", "space_group": "P6_3/mmc", "property": "relaxed structure and ground state", "method": {"name": "r²SCAN+D3", "program": "dft", "in_general": "The crystal is relaxed with density functional theory in a plane-wave PAW code, using r²SCAN+D3, with spin. That is r²SCAN, a meta-GGA functional, with the D3(BJ) correction for dispersion forces. DFT starts from a learned potential's guess (PET-MAD or PET-OMat) where that lies near the starting structure, and from the starting structure too where the guess goes far. A few collinear magnetic orders are tried wherever a moment survives, and the relaxation keeps the starting symmetry unless such an order lowers it. All this is at 0 K, for perfectly ordered crystals, without zero-point energy, spin–orbit coupling or a Hubbard U. D3 adds an attraction between pairs of atoms, whose strength goes by their elements and their numbers of neighbours. It is used with Becke–Johnson damping and without its three-body term. D4 has one, but its pair terms differ too, since they depend on charges and have other fitted numbers. In the binding between layers, chains or molecules, that difference outweighed the triples in about half of 38 crystals that we compared. For some elements the pairs' strength can change abruptly with the number of neighbours, which put steps of up to 75 meV per atom in the energies of their measured crystals as we scaled the cells. Such steps turned up with Cr, Mn, Fe, Co, Ni, Ge, Mo, Tc, Ru, Pd, In, Sn, W, Re, Tl and Pb, though seldom with some of them."}, "notes": ["Technetium has no stable isotope, so this crystal is radioactive.", "The dispersion term of r²SCAN+D3 can change abruptly with an atom's number of neighbours. As we scaled measured crystals' cells, this put steps of up to 19 meV per atom in the energies of some with Tc. We didn't check this crystal or its elements' references for such a step. One could make its cell and energy wrong."], "values": {"volume_Å3_per_atom": 14.05, "density_g_per_cm3": 11.57, "formation_energy_eV_per_atom": 0.0, "band_gap_eV": 0.0, "magnetic_order": "none"}, "structure": {"cell": {"a": 2.726, "c": 4.365}, "sites": [["Tc", "2c", "1/3", "2/3", 0.25]], "relaxed_in": "r²SCAN+D3", "starting_structure": "a measured one from the Crystallography Open Database", "before_relaxation": {"space_group": "P6_3/mmc", "cell": {"a": 2.74, "c": 4.398}, "sites": [["Tc", "2c", "1/3", "2/3", 0.25]]}}, "measured": ["Measured at an unlisted temperature: a = 2.740 Å and c = 4.398 Å (Trzebiatowski and Rudzinski, Journal of the Less-Common Metals 6, 244, 1964; COD 1541062). The relaxed volume is 1.8% smaller."], "notes_on_the_results": {"notes": ["Relaxed Tc: space group P6_3/mmc, 2 atoms in the primitive cell, 14.05 Å³ per atom, 11.57 g/cm³", "Neighbours: Tc has 12 Tc (6 at 2.69 and 6 at 2.73 Å) [anticuboctahedron].", "Formation energy: 0.000 eV per atom, from hcp Tc (space group P6_3/mmc).", "Magnetism: no moments. No lower state came from starting with parallel spins.", "Band gap (r²SCAN+D3): none, so it is a metal. The density of states at the Fermi level, averaged over about 0.1 eV, is 0.88 per eV per atom."]}, "run_times": {"this_calculation": ["r²SCAN+D3 single point, 3 runs (2 atoms): from 2 s (384 k-points, spin-polarised) to 7 s (2,250 k-points, spin-polarised, light settings) on 4 vCPUs (AMD EPYC), summing to 11 s.", "r²SCAN+D3 relaxation, 2 runs (2 atoms): 13 s (3,888 k-points, 6 steps) and 16 s (8,640 k-points, 5 steps) on 4 vCPUs (AMD EPYC).", "r²SCAN+D3 single point with band energies (2 atoms, 1,764 k-points, bands at 502 k-points): 7 s on 4 vCPUs (Intel Xeon).", "s-dftd3, D3 dispersion energies at several volumes (2 atoms): 1 s on 4 vCPUs (AMD EPYC).", "Together these used 3.2 vCPU-minutes."]}}